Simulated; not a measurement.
{"formula": "Cs3RhF7", "space_group": "P4/mbm", "property": "electric field gradients and quadrupole couplings", "method": {"name": "r²SCAN", "program": "dft", "known_error": "In our tests on 74 crystals, none a known magnet or with a U, 83 quadrupole couplings lay typically 10% from the measured ones, but small ones can be far off, and in four salts with nearly degenerate d orbitals Fe's Mössbauer splittings were mostly 1.6 to 3 times too large."}, "notes": ["The gradients are for atoms at rest. Vzz is the tensor's principal value of largest size. A coupling is the size of eQVzz/h, for the isotope's tabulated quadrupole moment Q (Stone, IAEA, INDC(NDS)-0833, 2021). A site's number counts its element's sites in the structure's order.", "The gradients are those of the magnetic state, whose order, uneven filling of the orbitals or slight distortion can give a site a gradient or an asymmetry that the structure's symmetry forbids. Where it makes a site's atoms differ, the largest is given. An NQR line leaves out the hyperfine field of that order, which would split it.", "The remaining notes are on the crystal's structure and ground state.", "r²SCAN can choose the wrong magnetic order, or give one to a crystal that really has none."], "caution": "The crystal's structure or ground state is in some doubt; see the notes after the results.", "values": {"sites": {"Cs1": {"Vzz_1e21_V_per_m2": -3.29, "asymmetry": 0.0, "Vzz_axis": "along c (towards a neighbouring F)", "isotope": "133Cs", "quadrupole_coupling_size_MHz": 0.273, "highest_NQR_line_MHz": 0.059}, "Cs2": {"Vzz_1e21_V_per_m2": -2.28, "asymmetry": 0.22, "Vzz_axis": "at right angles to c", "isotope": "133Cs", "quadrupole_coupling_size_MHz": 0.189, "highest_NQR_line_MHz": 0.04}, "Rh": {"Vzz_1e21_V_per_m2": -24.1, "asymmetry": 0.02}, "F1": {"Vzz_1e21_V_per_m2": 0.62, "asymmetry": 0.0}, "F2": {"Vzz_1e21_V_per_m2": 15.1, "asymmetry": 0.49}, "F3": {"Vzz_1e21_V_per_m2": 16.7, "asymmetry": 0.24}}}, "structure": {"cell": {"a": 8.408, "c": 6.33}, "sites": [["Cs", "2a", 0, 0, 0], ["Cs", "4h", 0.188, 0.688, 0.5], ["Rh", "2d", 0, 0.5, 0], ["F", "2b", 0, 0, 0.5], ["F", "4g", 0.1599, 0.6599, 0], ["F", "8k", 0.386, 0.886, 0.2166]], "relaxed_in": "r²SCAN", "starting_structure": "a calculated one from the Alexandria database"}, "ground_state": {"method": "r²SCAN", "program": "dft", "energy_above_hull_meV_per_atom": 0, "magnetic_order": "ferromagnetic", "kind_of_order_is_decided_in_this_method": false}, "notes_on_the_results": {"notes": ["The remaining notes are on the crystal's structure and ground state.", "The magnetic order is undecided, since the lowest states are too close to rank with confidence.", "Without a U, the gap in r²SCAN of a compound with moments on an open d shell can be several times too narrow.", "The ground state leaves out spin–orbit coupling, which is strong on Rh, and can change or remove the moments, and with them the order and any gap."]}, "run_times": {"this_property": ["r²SCAN single point with electric field gradients (22 atoms, 96 k-points, spin-polarised): 17 s on 16 vCPUs (AMD EPYC)."]}}